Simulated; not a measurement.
{"formula": "RbK2Au3Sb2", "space_group": "R-3m", "property": "electric field gradients and quadrupole couplings", "method": {"name": "r²SCAN+rVV10", "program": "dft", "known_error": "These runs use's own PAW data, which differ from the ground state's."}, "notes": ["The gradients are for atoms at rest. Vzz is the tensor's principal value of largest size. A coupling is the size of eQVzz/h, for the isotope's tabulated quadrupole moment Q (Stone, IAEA, INDC(NDS)-0833, 2021).", "Spin–orbit coupling is left out, which can move the gradients at and beside Au and Sb. In our tests it moved some heavy elements' by next to nothing, and Bi's in Bi₂Se₃ by over half.", "The remaining notes are on the crystal's structure and ground state.", "Without spin–orbit coupling, a narrow gap in r²SCAN+rVV10 of a compound of Sb, Te, Hg or Tl can be too wide as well as too narrow.", "With spin–orbit coupling a gap in r²SCAN+rVV10 is usually too narrow, so it needn't be nearer the real one than the gap without."], "structure": {"cell": {"a": 6.213, "c": 21.608}, "sites": [["Rb", "3a", 0, 0, 0], ["K", "6c", 0, 0, 0.4205], ["Au", "9d", 0.5, 0, 0.5], ["Sb", "6c", 0, 0, 0.2586]], "relaxed_in": "r²SCAN+rVV10", "starting_structure": "a calculated one from the Open Quantum Materials Database"}, "values": {"sites": {"Rb": {"Vzz_1e21_V_per_m2": -1.38, "asymmetry": 0.0, "isotope": "87Rb", "quadrupole_coupling_size_MHz": 4.46, "highest_NQR_line_MHz": 2.23}, "K": {"Vzz_1e21_V_per_m2": 1.51, "asymmetry": 0.0, "isotope": "39K", "quadrupole_coupling_size_MHz": 2.2, "highest_NQR_line_MHz": 1.1}, "Au": {"Vzz_1e21_V_per_m2": -40.1, "asymmetry": 0.21, "Vzz_axis": "towards a neighbouring Sb", "isotope": "197Au", "quadrupole_coupling_size_MHz": 530, "highest_NQR_line_MHz": 267}, "Sb": {"Vzz_1e21_V_per_m2": 2.98, "asymmetry": 0.0, "isotope": "121Sb", "quadrupole_coupling_size_MHz": 39.2, "highest_NQR_line_MHz": 11.7}}}, "ground_state": {"method": "r²SCAN+rVV10", "program": "dft", "energy_above_hull_meV_per_atom": 0, "magnetic_order": "none"}, "notes_on_the_results": {"notes": ["By Löwdin's projections in the DFT code, Au's d orbitals hold 9.79 electrons, and dxy + dx²−y² − (dxz + dyz)/2 − dz² is +0.12, with z along the axis of Vzz. These counts move charge from anions to cations, so they compare only between sites with like neighbours, and to about 0.03 electron. A positive imbalance makes Vzz more positive, but uneven p orbitals, which aren't counted, often outweigh it.", "The gradient at Au is less sure than the known error says. Those of linear gold(I) were 11 to 38% too small, and those of square-planar gold(III) up to 1.9 mm/s off, most of all where the measured one is near zero."]}, "run_times": {"this_property": ["r²SCAN+rVV10 single point with electric field gradients (8 atoms, 196 k-points): 61 s on 4 vCPUs (Intel Xeon).", "r²SCAN+rVV10 single point (8 atoms, 196 k-points): 18 s on 4 vCPUs (Intel Xeon).", "Together these used 5.3 vCPU-minutes."]}}